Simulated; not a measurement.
{"formula": "LiCa2MnH6", "space_group": "Fm-3m", "property": "relaxed structure and formation energy", "method": {"name": "r²SCAN", "program": "dft", "known_error": "On compounds other than oxides and halides in our tests, it missed measured formation enthalpies by 0.06 eV per atom and volumes by 1.6% on average. Its competing phases and elements may have used any of our builds. Put on one zero, their energies agreed within 0.13 meV per atom in nine of ten, but about one magnetic run in fifty ended in another state."}, "notes": ["A learned potential took the relaxation's first steps, and DFT finished it. No distortion of lower symmetry was looked for, except any that an order of spins or orbitals brings, so the crystal may be unstable against one.", "The hull is built from a list of measured and predicted phases of these elements, in the same method. Most of those were relaxed by a learned potential and then loosely by DFT, which in a few left the potential's cell as it was.", "In our tests the cohesive energies of 22 transition metals missed by 0.4 eV per atom on average, and a compound carries its elements' errors in proportion.", "The formation energy leaves out zero-point energy, which matters with so much hydrogen.", "Our list of phases has no other structure of this formula, so none was compared.", "The gap in r²SCAN is typically 20 to 30% too narrow, by our tests."], "values": {"formation_energy_eV_per_atom": -0.535, "energy_above_hull_meV_per_atom": 0, "cohesive_energy_eV_per_atom": 2.83, "band_gap_eV": 1.83, "gap_is_direct": false, "least_direct_gap_eV": 1.84, "density_g_per_cm3": 2.73, "volume_Å3_per_atom": 9.01, "magnetic_order": "none", "dimensions_of_bonding": 3, "is_polar": false, "nearest_neighbours_Å": {"Mn–H": 1.68, "Li–H": 1.87, "Ca–H": 2.52}, "neighbours": {"Li": "6 H at 1.87 Å [LiH₆ octahedron]", "Ca": "12 H at 2.52 Å [CaH₁₂ cuboctahedron]", "Mn": "6 H at 1.68 Å [MnH₆ octahedron]", "H": "1 Mn at 1.68 Å, 1 Li at 1.87 Å and 4 Ca at 2.52 Å"}, "shortest_distances_of_other_pairs_Å": {"Li–Ca": 3.08, "Ca–Mn": 3.08, "Li–Mn": 3.56, "Ca–Ca": 3.56}, "lowest_mixture_of_other_formulas": [{"formula": "Ca2MnH6", "space_group": "Fm-3m", "share_of_atoms": 0.45, "formation_energy_eV_per_atom": -0.52, "structure_is_by_analogy": true}, {"formula": "CaH2", "space_group": "Pnma", "share_of_atoms": 0.3, "formation_energy_eV_per_atom": -0.673, "structure_is_from": "the Materials Project"}, {"formula": "LiH", "space_group": "Fm-3m", "share_of_atoms": 0.2, "formation_energy_eV_per_atom": -0.468, "structure_is_from": "the Materials Project"}, {"formula": "Mn", "share_of_atoms": 0.05}], "energy_above_that_mixture_meV_per_atom": -6}, "structure": {"cell": {"a": 7.117}, "sites": [["Li", "4a", 0, 0, 0], ["Ca", "8c", 0.25, 0.25, 0.25], ["Mn", "4b", 0.5, 0.5, 0.5], ["H", "24e", 0.2634, 0, 0]], "relaxed_in": "r²SCAN", "before_relaxation": {"source": "a calculated one from the Open Quantum Materials Database", "space_group": "Fm-3m", "cell": {"a": 7.072}, "sites": [["Li", "4a", 0, 0, 0], ["Ca", "8c", 0.25, 0.25, 0.25], ["Mn", "4b", 0.5, 0.5, 0.5], ["H", "24e", 0.2626, 0, 0]]}}, "notes_on_the_results": {"notes": ["Through its 6 H, Li shares faces with 8 Ca, and corners with 6 Mn. Through its 12 H, Ca shares faces with 4 Li, 6 Ca and 4 Mn, and corners with 12 Ca. Through its 6 H, Mn shares faces with 8 Ca, and corners with 6 Li.", "The formation energy is relative to bcc Li, fcc Ca, antiferromagnetic δ-Mn (lower in r²SCAN than its usual form) and H₂ molecules.", "The relaxed crystal is itself among the listed phases, one from OQMD.", "No moments survive from a start with parallel spins.", "The band gap is indirect, from W to X. The least direct gap lies at X."]}, "run_times": {"relaxation_and_ground_state": ["The learned potential PET-OMat, first guess at the structure, which DFT may not use (10 atoms): 8 s on 4 vCPUs (AMD EPYC).", "r²SCAN single point, 2 runs (10 atoms): 6 s (432 k-points) and 9 s (5×5×5 k-mesh, spin-polarised) on 4 vCPUs (Intel Xeon).", "r²SCAN relaxation (10 atoms, 5×5×5 k-mesh, 6 steps): 10 s on 4 vCPUs (Intel Xeon).", "r²SCAN single point with band energies, 2 runs (10 atoms, 5×5×5 k-mesh): 4 s (bands at 6 k-points) and 8 s (bands at 30 k-points) on 4 vCPUs (Intel Xeon).", "Together these used 3.0 vCPU-minutes."]}}